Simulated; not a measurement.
{"formula": "Li2Mn(SO4)2·2H2O", "space_group": "P2_1/c", "property": "relaxed structure and formation energy", "method": {"name": "r²SCAN+U+rVV10 (U = 1.7 eV on Mn)", "program": "dft", "known_error": "On oxides and halides with a U in our tests, it missed measured formation enthalpies by 0.03 eV per atom and volumes by 2% on average. Its competing phases and elements may have used any of our builds. Put on one zero, their energies agreed within 0.13 meV per atom in nine of ten, but about one magnetic run in fifty ended in another state."}, "notes": ["A learned potential took the relaxation's first steps, and DFT finished it. No distortion of lower symmetry was looked for, except any that an order of spins or orbitals brings, so the crystal may be unstable against one.", "The hull is built from a list of measured and predicted phases of these elements, in the same method. Most of those were relaxed by a learned potential and then loosely by DFT, which in a few left the potential's cell as it was.", "The energies of the metals with a U, and of O₂, F₂ and Cl₂, each have a shift that is fitted to measured formation enthalpies.", "The formation energy leaves out zero-point energy, which matters with so much hydrogen.", "A label such as H1 counts that element's sites, in the structure's order.", "The formation energy is relative to bcc Li, Mn's fitted energy, H₂ molecules, orthorhombic S₈ and O₂'s fitted energy.", "Its gap is called direct or indirect in the zone of the magnetic cell, which is twice as large as the crystal's primitive cell and folds its bands.", "In our tests on oxides of divalent Mn or Ni, the gap in r²SCAN with a U was mostly too narrow, by up to 1.8 eV.", "r²SCAN+U+rVV10 can choose the wrong magnetic order, or give one to a crystal that really has none."], "structure": {"cell": {"a": 5.316, "b": 13.074, "c": 5.467, "beta": 97.61}, "sites": [["Li", "4e", 0.3449, 0.1157, 0.6799], ["Mn", "2a", 0, 0, 0], ["H", "4e", 0.1193, 0.2029, 0.9928], ["H", "4e", 0.3529, 0.1518, 0.1497], ["S", "4e", 0.2311, 0.6153, 0.0194], ["O", "4e", -0.0094, 0.672, 0.9958], ["O", "4e", 0.2236, 0.1407, 0.0044], ["O", "4e", 0.2237, 0.5313, 0.2025], ["O", "4e", 0.273, 0.5694, 0.7773], ["O", "4e", 0.4532, 0.6811, 0.0936]], "relaxed_in": "r²SCAN+U+rVV10 (U = 1.7 eV on Mn)", "before_relaxation": {"source": "a calculated one from the Alexandria database", "space_group": "P2_1/c", "cell": {"a": 5.422, "b": 13.441, "c": 5.555, "beta": 97.95}, "sites": [["Li", "4e", 0.3397, 0.1137, 0.6754], ["Mn", "2a", 0, 0, 0], ["H", "4e", 0.1152, 0.202, 0.9928], ["H", "4e", 0.3487, 0.1512, 0.1493], ["S", "4e", 0.2333, 0.6133, 0.0213], ["O", "4e", 0.0007, 0.6719, 0.9971], ["O", "4e", 0.2194, 0.141, 0.0036], ["O", "4e", 0.2207, 0.5315, 0.2036], ["O", "4e", 0.271, 0.5674, 0.7815], ["O", "4e", 0.4588, 0.6748, 0.0956]]}}, "values": {"formation_energy_eV_per_atom": -1.698, "energy_above_hull_meV_per_atom": 9, "band_gap_eV": 4.94, "gap_is_direct": false, "least_direct_gap_eV": 4.95, "density_g_per_cm3": 2.62, "volume_Å3_per_atom": 9.91, "magnetic_order": "antiferromagnetic", "kind_of_order_is_decided_in_this_method": true, "net_moment_μB_per_formula_unit": 0.0, "dimensions_of_bonding": 2, "is_polar": false, "nearest_neighbours_Å": {"H–O": 0.98, "S–O": 1.47, "Li–O": 1.99, "Mn–O": 2.16}, "neighbours": {"Li": "5 O at 1.99 to 2.13 Å", "Mn": "6 O (2 at 2.16, 2 at 2.18 and 2 at 2.19 Å) [MnO₆ octahedron, angles 79 to 101°]", "H1 and H2": "1 O at 0.98 to 0.99 Å, facing 1 O at 1.67 to 1.74 Å (O–H···O 165 to 173°)", "S": "4 O (2 at 1.47, 1 at 1.49 and 1 at 1.50 Å)", "O1 and O5": "1 S at 1.47 Å and 1 Li at 2.05 to 2.13 Å", "O2": "2 H at 0.98 and 0.99 Å (105° apart), 1 Li at 1.99 Å and 1 Mn at 2.19 Å", "O3 and O4": "1 S at 1.49 to 1.50 Å, 1 Li at 2.04 to 2.10 Å and 1 Mn at 2.16 to 2.18 Å"}, "shortest_distances_of_other_pairs_Å": {"Li–Mn": 3.09}, "lowest_mixture_of_other_formulas": [{"formula": "Li2SO4·H2O", "space_group": "P2_1", "share_of_atoms": 0.526, "formation_energy_eV_per_atom": -1.804, "structure_is_from": "the Materials Project"}, {"formula": "MnSO4·H2O", "space_group": "C2/c", "share_of_atoms": 0.474, "formation_energy_eV_per_atom": -1.601}], "energy_above_that_mixture_meV_per_atom": 9}, "notes_on_the_results": {"notes": ["Through its 5 O, Li shares edges with 1 Mn and 1 S, and corners with 1 Mn and 2 S. Through its 6 O, Mn shares edges with 2 Li, and corners with 2 Li and 4 S. Through its 4 O, S shares an edge with 1 Li, and corners with 2 Li and 2 Mn.", "The strongest bonds, judged by their lengths, form layers, and the shortest contact between those is H–O at 1.74 Å. Between atoms other than H it is O–O at 2.70 Å.", "No other structure of this formula was found to lie lower.", "Occupations of the d shells' natural orbitals, out of 1 for each spin, with U = 1.7 eV on Mn: Mn, majority 1.00 × 3, 0.99 × 2 and minority 0.08 × 2, 0.02 × 2, 0.01."]}, "run_times": {"relaxation_and_ground_state": ["The learned potential PET-OMat, first guess at the structure, which DFT may not use (38 atoms): 9 s on 4 vCPUs (AMD EPYC).", "r²SCAN+U+rVV10 single point, 13 runs (spin-polarised): from 8 s (38 atoms, 30 k-points, light settings) to 26 s (76 atoms, 20 k-points, light settings) on 16 vCPUs (Intel Xeon), summing to 3.0 min.", "r²SCAN+U+rVV10 relaxation, 4 runs (spin-polarised): from 30 s (38 atoms, 112 k-points, 2 steps) to 58 s (76 atoms, 56 k-points, 2 steps) on 16 vCPUs (Intel Xeon), summing to 2.8 min.", "r²SCAN+U+rVV10 single point with band energies, 2 runs (76 atoms, 56 k-points, spin-polarised): 68 s (bands at 20 k-points) and 2.5 min (bands at 45 k-points) on 16 vCPUs (Intel Xeon).", "Together these used 2.5 vCPU-hours."]}}